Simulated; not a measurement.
{"material": "monolayer WSe₂ on Ag(110)", "family": "contacts to monolayer semiconductors", "design": {"channel": "WSe2", "contact": "Ag", "face": "(110)"}, "system": "monolayer WSe₂ on Ag(110)", "channel": "WSe₂", "contact": "Ag", "contact_structure": "fcc", "contact_face": "(110)", "method": "One unstrained sheet on a slab of the contact, relaxed in r²SCAN+rVV10 by our DFT code, with 0.1 eV of Gaussian smearing, from a structure that the learned potential PET-MAD had chosen and relaxed. The Fermi level and the electrostatic potential are from r²SCAN+rVV10 single points in our DFT code. The work of separation is from r²SCAN+rVV10 single points on the whole and its two parts, in our DFT code. The free sheet's HSE06 band edges, from our DFT code, with corrections for spin–orbit coupling and the k-mesh from r²SCAN+rVV10 in VASP 6.6.1 (our patched build), are placed by the electrostatic potential at the sheet's innermost atoms. The values are the cells' weighted mean. The sheet can shift the work function even of this contact's underside, so that is taken from a single point on each bare slab, with the contact's atoms left in place, in r²SCAN+rVV10 in our DFT code. The change in the vacuum level is counted from that bare underside too, so it includes any change that the sheet makes by moving the contact's top atoms.", "check_against_measurements": {"summary": "Against published spectra of 18 monolayers on clean conductors (such as those of Bruix et al.), hole barriers were 0.20 eV off (root mean square, and 0.64 at worst), and the change from one channel to another 0.13 eV off, while three monolayer transistors' electron barriers (Xing et al. and Liu et al.) were 0.16 to 0.63 eV under the calculated ones. The change from one contact to another is much less sure: in those spectra it was 0.23 eV off, no better than predicting no change (0.20), and in devices, mostly of thicker flakes that were calculated as one sheet, it was 0.34 eV off against 0.42, a gain that rests on one laboratory's series, with only 5 of 14 large calculated changes measured at half their size or more. One more measured contact gave no result, as its relaxation didn't settle. A later comparison, with one spectrum each of MoSSe, WSSe, PtTe₂, phosphorene, arsenene and PbI₂ (such as that of Sakano et al.), was worse: their hole barriers were 0.38 eV off (0.73 for phosphorene), and a change of channel 0.41 eV, against 0.73 for predicting none. Beyond those, only the dichalcogenides of Mo and W, PtSe₂, InSe and GaSe were compared. The other properties, the metallic compounds and most of the other contacts weren't.", "properties": {"electron barrier": {"bar": "missed, with an error of 0.23 eV in a change of contact in spectra, against 0.20 for predicting no change, though it met the bar in devices and, over all the spectra, for a change of channel", "least_change_taken_as_resolved": "0.45 eV"}, "hole barrier": {"bar": "missed, with an error of 0.23 eV in a change of contact in spectra, against 0.20 for predicting no change, though it met the bar in devices and, over all the spectra, for a change of channel", "least_change_taken_as_resolved": "0.45 eV"}}, "failed": {"a barrier's change between two contacts, against spectra": "an error in a change of 0.23 eV, against a bar of 0.40 and 0.20 for predicting no change, though it beat that against devices"}}, "limits": "This is an ideal, clean and static contact to an undoped sheet, unlike a metal that is evaporated straight onto one. The free sheet's edges are moved rigidly, which leaves out the contact's screening of the gap and the mixing of their states. Barriers read from transistors can be far lower. Only pure Fe, Co and Ni have spin, and no charge density wave is looked for, though a contact's free top layer can relax into one. A thin slab's work function and the change in its vacuum level swing with its thickness, and the sheet can settle differently on each slab. Here the two slabs' changes are 0.25 eV apart (6.0% of the work function).", "caution": "Some of these results are doubtful; see the notes after them.", "definitions": "The electron barrier is the sheet's conduction edge less the Fermi level, and the hole barrier the Fermi level less its valence edge. The spacing is between the two facing planes of atoms. The work of separation parts the two without letting either relax.", "free_sheet": {"structure": "2H", "lattice_A": [3.299, 3.299], "ionisation_energy_eV": 5.229, "electron_affinity_eV": 3.48}, "values": {"electron_barrier_eV": 0.479, "hole_barrier_eV": 1.27, "work_function_of_slab_underside_eV": 4.194, "vacuum_level_change_on_adding_sheet_eV": -0.212, "rigid_work_of_separation_J_per_m2": 0.703, "spacing_between_outer_planes_A": 2.626}, "cells": [{"contact_thickness": "6 planes", "contact_strains": [0.0115, -0.0089], "area_A2": 47.12, "weight": 0.5, "values": {"electron_barrier_eV": 0.367, "hole_barrier_eV": 1.383, "work_function_of_slab_underside_eV": 4.201, "vacuum_level_change_on_adding_sheet_eV": -0.337, "rigid_work_of_separation_J_per_m2": 0.717, "spacing_between_outer_planes_A": 2.601}, "largest_force_eV_per_A": 0.008, "structure_from_learned_potential": {"cell_A": [[0.0, 5.714, 0.0], [-8.247, -2.857, 0.0], [0.0, 0.0, 27.053]], "symbols": ["W", "Se", "Se", "W", "Se", "Se", "W", "Se", "Se", "W", "Se", "Se", "W", "Se", "Se", "Ag", "Ag", "Ag", "Ag", "Ag", "Ag", "Ag", "Ag", "Ag", "Ag", "Ag", "Ag", "Ag", "Ag", "Ag", "Ag", "Ag", "Ag", "Ag", "Ag", "Ag", "Ag", "Ag", "Ag"], "positions_A": [[-6.616, 3.885, 18.375], [-6.616, 5.78, 20.053], [-6.623, 5.779, 16.704], [-3.317, 3.875, 18.377], [-3.321, 5.782, 20.046], [-3.32, 5.778, 16.721], [-4.974, 6.732, 18.376], [-4.968, 8.638, 20.046], [-4.968, 8.635, 16.72], [-0.022, 3.868, 18.385], [-0.021, 5.784, 20.045], [-0.02, 5.777, 16.74], [-1.675, 6.741, 18.375], [-1.673, 8.637, 20.053], [-1.665, 8.636, 16.705], [-0.002, -0.004, 14.093], [-4.122, -0.008, 14.109], [-0.004, 2.852, 14.158], [-4.128, 2.849, 14.112], [-6.191, 1.421, 12.758], [-2.057, 4.278, 12.757], [-6.189, -1.425, 12.758], [-2.059, 1.432, 12.756], [-4.124, 0.0, 11.283], [-8.247, 0.0, 11.283], [-4.124, 2.857, 11.283], [-8.247, -2.857, 11.283], [-2.062, 4.285, 9.837], [-6.185, -1.428, 9.837], [-2.062, 1.428, 9.837], [-6.185, 1.428, 9.837], [0.0, 2.857, 8.332], [-4.124, 2.857, 8.332], [0.0, 0.0, 8.332], [-4.124, 0.0, 8.332], [-6.185, -1.428, 7.0], [-2.062, 1.428, 7.0], [-6.185, 1.428, 7.0], [-2.062, 4.285, 7.0]]}, "structure_after_dft": {"cell_A": [[0.0, 5.714, 0.0], [-8.247, -2.857, 0.0], [0.0, 0.0, 27.053]], "symbols": ["W", "Se", "Se", "W", "Se", "Se", "W", "Se", "Se", "W", "Se", "Se", "W", "Se", "Se", "Ag", "Ag", "Ag", "Ag", "Ag", "Ag", "Ag", "Ag", "Ag", "Ag", "Ag", "Ag", "Ag", "Ag", "Ag", "Ag", "Ag", "Ag", "Ag", "Ag", "Ag", "Ag", "Ag", "Ag"], "positions_A": [[-6.608, 3.897, 18.339], [-6.615, 5.783, 20.019], [-6.624, 5.785, 16.652], [-3.306, 3.874, 18.344], [-3.317, 5.786, 20.003], [-3.325, 5.78, 16.676], [-4.978, 6.731, 18.343], [-4.966, 8.642, 20.004], [-4.956, 8.638, 16.675], [-0.019, 3.861, 18.347], [-0.018, 5.788, 19.995], [-0.017, 5.779, 16.693], [-1.674, 6.754, 18.338], [-1.668, 8.64, 20.02], [-1.659, 8.642, 16.652], [-0.001, -0.001, 14.05], [-4.106, -0.003, 14.066], [0.001, 2.85, 14.092], [-4.141, 2.852, 14.067], [-6.188, 1.42, 12.752], [-2.058, 4.276, 12.752], [-6.184, -1.422, 12.748], [-2.063, 1.436, 12.748], [-4.124, 0.0, 11.283], [-8.247, 0.0, 11.283], [-4.124, 2.857, 11.283], [-8.247, -2.857, 11.283], [-2.062, 4.285, 9.876], [-6.185, -1.428, 9.876], [-2.062, 1.428, 9.876], [-6.185, 1.428, 9.876], [0.0, 2.857, 8.393], [-4.124, 2.857, 8.393], [0.0, 0.0, 8.393], [-4.124, 0.0, 8.393], [-6.185, -1.428, 7.09], [-2.062, 1.428, 7.09], [-6.185, 1.428, 7.09], [-2.062, 4.285, 7.09]]}}, {"contact_thickness": "7 planes", "contact_strains": [0.0115, -0.0089], "area_A2": 47.12, "weight": 0.5, "values": {"electron_barrier_eV": 0.591, "hole_barrier_eV": 1.158, "work_function_of_slab_underside_eV": 4.188, "vacuum_level_change_on_adding_sheet_eV": -0.087, "rigid_work_of_separation_J_per_m2": 0.689, "spacing_between_outer_planes_A": 2.652}, "largest_force_eV_per_A": 0.029, "structure_from_learned_potential": {"cell_A": [[0.0, 5.714, 0.0], [-8.247, -2.857, 0.0], [0.0, 0.0, 28.503]], "symbols": ["W", "Se", "Se", "W", "Se", "Se", "W", "Se", "Se", "W", "Se", "Se", "W", "Se", "Se", "Ag", "Ag", "Ag", "Ag", "Ag", "Ag", "Ag", "Ag", "Ag", "Ag", "Ag", "Ag", "Ag", "Ag", "Ag", "Ag", "Ag", "Ag", "Ag", "Ag", "Ag", "Ag", "Ag", "Ag", "Ag", "Ag", "Ag", "Ag"], "positions_A": [[-6.615, 3.885, 19.824], [-6.616, 5.78, 21.503], [-6.622, 5.779, 18.154], [-3.316, 3.876, 19.826], [-3.32, 5.782, 21.496], [-3.319, 5.778, 18.171], [-4.974, 6.732, 19.826], [-4.968, 8.638, 21.495], [-4.967, 8.635, 18.17], [-0.021, 3.869, 19.834], [-0.02, 5.785, 21.494], [-0.02, 5.777, 18.19], [-1.674, 6.742, 19.825], [-1.672, 8.637, 21.503], [-1.664, 8.636, 18.154], [-0.002, -0.003, 15.545], [-4.121, -0.007, 15.562], [-0.004, 2.853, 15.612], [-4.129, 2.85, 15.565], [-6.191, 1.422, 14.211], [-2.058, 4.278, 14.21], [-6.189, -1.424, 14.21], [-2.059, 1.433, 14.209], [-4.124, 0.0, 12.742], [-8.247, 0.0, 12.742], [-4.124, 2.857, 12.742], [-8.247, -2.857, 12.742], [-2.062, 4.285, 11.268], [-6.185, -1.428, 11.268], [-2.062, 1.428, 11.268], [-6.185, 1.428, 11.268], [0.0, 2.857, 9.844], [-4.124, 2.857, 9.844], [0.0, 0.0, 9.844], [-4.124, 0.0, 9.844], [-6.185, -1.428, 8.315], [-2.062, 1.428, 8.315], [-6.185, 1.428, 8.315], [-2.062, 4.285, 8.315], [-4.124, 2.857, 7.0], [-8.247, -2.857, 7.0], [-4.124, 0.0, 7.0], [-8.247, 0.0, 7.0]]}, "structure_after_dft": {"cell_A": [[0.0, 5.714, 0.0], [-8.247, -2.857, 0.0], [0.0, 0.0, 28.503]], "symbols": ["W", "Se", "Se", "W", "Se", "Se", "W", "Se", "Se", "W", "Se", "Se", "W", "Se", "Se", "Ag", "Ag", "Ag", "Ag", "Ag", "Ag", "Ag", "Ag", "Ag", "Ag", "Ag", "Ag", "Ag", "Ag", "Ag", "Ag", "Ag", "Ag", "Ag", "Ag", "Ag", "Ag", "Ag", "Ag", "Ag", "Ag", "Ag", "Ag"], "positions_A": [[-6.609, 3.895, 19.846], [-6.615, 5.786, 21.524], [-6.622, 5.787, 18.16], [-3.306, 3.876, 19.849], [-3.318, 5.787, 21.51], [-3.323, 5.784, 18.18], [-4.976, 6.734, 19.849], [-4.966, 8.644, 21.511], [-4.958, 8.64, 18.178], [-0.018, 3.866, 19.853], [-0.018, 5.789, 21.504], [-0.017, 5.782, 18.194], [-1.673, 6.753, 19.846], [-1.668, 8.643, 21.525], [-1.659, 8.644, 18.159], [-0.001, -0.002, 15.509], [-4.107, -0.004, 15.523], [0.001, 2.85, 15.533], [-4.14, 2.854, 15.524], [-6.187, 1.422, 14.183], [-2.06, 4.278, 14.182], [-6.184, -1.423, 14.178], [-2.064, 1.434, 14.178], [-4.124, 0.0, 12.712], [-8.247, 0.0, 12.712], [-4.124, 2.857, 12.712], [-8.247, -2.857, 12.712], [-2.062, 4.285, 11.266], [-6.185, -1.428, 11.266], [-2.062, 1.428, 11.266], [-6.185, 1.428, 11.266], [0.0, 2.857, 9.856], [-4.124, 2.857, 9.856], [0.0, 0.0, 9.856], [-4.124, 0.0, 9.856], [-6.185, -1.428, 8.35], [-2.062, 1.428, 8.35], [-6.185, 1.428, 8.35], [-2.062, 4.285, 8.35], [-4.124, 2.857, 7.04], [-8.247, -2.857, 7.04], [-4.124, 0.0, 7.04], [-8.247, 0.0, 7.04]]}}], "notes_on_the_results": {"notes": ["some of the sheet's atoms lie about a bond's length from the contact's, so mixed states may lie in its gap"]}, "run_times": ["starting structure from the learned potential PET-MAD, 2 runs (39 to 43 atoms): 30 to 37 s each on 16 vCPUs (AMD EPYC, Intel Xeon).", "r²SCAN+rVV10 relaxation in our DFT code, 2 runs (39 to 43 atoms): 109 to 110 s each on 16 vCPUs (AMD EPYC).", "r²SCAN+rVV10 single point in our DFT code, 2 runs (39 to 43 atoms): 190 to 398 s each on 16 vCPUs (Intel Xeon).", "r²SCAN+rVV10 single points on the whole and its two parts in our DFT code (39 atoms): 121 s on 16 vCPUs (Intel Xeon).", "r²SCAN+rVV10 single points on the whole and its two parts in our DFT code (43 atoms): 190 s on 16 vCPUs (AMD EPYC).", "single point in r²SCAN+rVV10, in our DFT code, 2 runs (24 to 28 atoms): 51 to 105 s each on 8 vCPUs (AMD EPYC)."]}